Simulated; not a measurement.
{"formula": "Sc2Rh3Ga2", "space_group": "C2/m", "property": "optical response and colour of a metal", "method": {"name": "r²SCAN", "program": "dft", "known_error": "In our tests on 21 metals, its reflectance near 633 nm missed the measured one by 4 percentage points in the median, but by 19 to 28 in copper, TiN and AuAl₂, and in an earlier test by 38 in VN."}, "notes": ["The spectrum is that of independent particles, without local fields or spin–orbit coupling. The free electrons' damping isn't calculated, but taken as 0.1 eV. The transitions between bands are smeared by 0.1 eV, and their lifetimes, which would smooth peaks and dips, are left out.", "A reflectance is a flat surface's at normal incidence, and the colour is that of its mirror reflection in daylight. They and ε are means over polarisations. The film is free-standing and has that mean ε, and the sunlight is AM1.5G. The sphere is far smaller than the wavelength, and a value for a range is a mean over photon energy. The dip is the lowest clear local minimum from 390 to 750 nm, and its place is only rough.", "The lowest plasmon is taken as the first energy at which ε₁ rises through zero with an ε₂ under 2, or under 5 if that zero is sharp. The strongest peak of energy loss can lie far higher. Over 8 eV ε₁ often grazes zero, so the plasmon can be many eV wide, and another zero could have counted. Its energy hasn't been tested against measurement."], "structure": {"cell": {"a": 7.802, "b": 4.475, "c": 7.521, "beta": 121.06}, "sites": [["Sc", "4i", 0.2511, 0, 0.838], ["Rh", "2a", 0, 0, 0], ["Rh", "4i", 0.4722, 0, 0.2767], ["Ga", "4i", 0.1984, 0, 0.3866]], "relaxed_in": "r²SCAN", "starting_structure": "a calculated one from the Alexandria database"}, "values": {"unscreened_plasma_energy_of_free_electrons_eV": 3.64, "least_unscreened_plasma_energy_over_polarisations_eV": 3.26, "polarisation_of_plasmon_and_onset": "in the direction in which the crystal conducts best", "lowest_plasmon_eV": 12.55, "interband_onset_eV": null, "reflectance_percent": {"450 nm": 40, "550 nm": 48, "633 nm": 53, "650 nm": 53}, "permittivity_at_633_nm": {"ε1": 1.1, "ε2": 20}, "dip_in_reflectance": {"wavelength_nm": 390, "reflectance_percent": 39}, "interband_ε2": {"0.5 eV": 33, "0.75 eV": 33, "1 eV": 29, "1.25 eV": 28, "1.5 eV": 23, "2 eV": 19, "3 eV": 12, "5 eV": 12}, "colour_CIELAB": {"L*": 75, "a*": 3, "b*": 9, "C*": 9}, "sunlight_absorbed_by_an_opaque_piece_percent": 48, "daylight_through_a_10_nm_film_percent": 29, "width_of_hyperbolic_range_eV": 0.0, "absorption_of_a_small_sphere_in_water_um2_per_um3": {"400 to 700 nm": 15, "700 to 1350 nm": 5.5}, "mean_interband_ε2_from_800_to_2500_nm": 29}, "ground_state": {"method": "r²SCAN", "program": "dft", "energy_above_hull_meV_per_atom": 94, "magnetic_order": "none"}, "notes_on_the_results": {"notes": ["The free electrons' plasma energy is 3.64 eV (4.1 nearly perpendicular to the ab plane, 3.5 along b and 3.3 at 5° from a). The plasmon is given for light polarised in the direction in which the crystal conducts best. That polarisation's ε₁ first rises through zero at 1.71 eV, but with an ε₂ of 16 that is too damped to count as a plasmon. The lowest zero that is sharp, or has little loss, is the plasmon at 12.55 eV.", "Up to 8 eV, the mean ε₂ of the transitions between bands has a local peak of 17 at 4.2 eV. For light polarised in the direction in which the crystal conducts best, the ε₂ of the transitions between bands is already over 1 at 0.3 eV, the lowest energy that is looked at, so no onset is given. A clear window, in which it stays under 1 just above the plasmon, is looked for only where the plasmon lies under 5 eV.", "At 633 nm, by axis, ε is −4.6 + 27i nearly perpendicular to the bc plane, −0.42 + 13i at 6° from c and 8.2 + 22i along b. Depending on the polarisation, the reflectance runs from 47 to 61%, a contrast of 15 points by the unrounded values.", "The absorption of a small sphere of it in water has no strong, clear peak between 0.5 and 5 eV, but rises to 46 μm² per μm³ by 5 eV. The sphere's plasmon needs ε₁ near −3.5 and a small ε₂.", "From 0.49 eV to 2.56 eV, ε₁ is negative for one polarisation and positive for another, and that is the widest of several such stretches. But to count as hyperbolic it has to be larger in size than ε₂ in both, and no such range is 0.05 eV wide. Within that stretch it comes nearest at 0.63 eV, where ε is −19 + 45i nearly perpendicular to the ab plane and 13 + 31i at 5° from a."]}, "run_times": {"this_property": ["r²SCAN single point with independent-particle optics (7 atoms, 576 k-points, 288-point k-mesh for the optics, 110 bands, k·p interpolation between the k-points): 3.0 min on 4 vCPUs (Intel Xeon)."]}}